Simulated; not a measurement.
{"formula": "CsNaTcCl6", "space_group": "P-31c", "property": "effective masses", "method": {"name": "r²SCAN+rVV10 without spin–orbit coupling or phonons, as the bare bands' conductivity masses, averaged over each edge's carriers at 300 K", "program": "The DFT code and BoltzTraP2 26.3.1"}, "notes": ["A carrier's mass is the harmonic mean over directions.", "The distance to the next band is the least at one k-point, among the states within 0.1 eV of the edge.", "The masses are averaged over magnetic domains.", "The moments are held in their order, which a real crystal may have lost at 300 K. Another order, even of nearly the same energy, can halve or double a heavy mass.", "Values are capped at 50 mₑ. A heavier mass is only rough, and the interpolation's noise can make it far too light.", "The remaining notes are on the crystal's structure and ground state.", "Without a U, the gap in r²SCAN+rVV10 of a compound with moments on an open d shell can be several times too narrow.", "r²SCAN+rVV10 can choose the wrong magnetic order, or give one to a crystal that really has none."], "caution": "Some of these results are doubtful; see the notes after them.", "values": {"electron_mass_mₑ": 17, "electron_masses_by_direction_mₑ": {"in the ab plane": 12, "along c": "over 50"}, "electron_density_of_states_mass_mₑ": 15, "effective_density_of_conduction_states_at_300_K_per_cm3": 1.5e+21, "distance_to_the_next_conduction_band_of_its_spin_eV": 0.0, "hole_mass_mₑ": 8.1, "hole_masses_by_direction_mₑ": {"in the ab plane": 6.1, "along c": 24}, "hole_density_of_states_mass_mₑ": 7.4, "effective_density_of_valence_states_at_300_K_per_cm3": 5.1e+20, "distance_to_the_next_valence_band_of_its_spin_eV": 0.0}, "structure": {"cell": {"a": 6.734, "c": 14.97}, "sites": [["Cs", "2b", 0, 0, 0], ["Na", "2c", "1/3", "2/3", 0.25], ["Tc", "2d", "2/3", "1/3", 0.25], ["Cl", "12i", 0.0429, 0.3864, 0.658]], "relaxed_in": "r²SCAN+rVV10", "starting_structure": "a calculated one from the Alexandria database"}, "ground_state": {"method": "r²SCAN+rVV10", "program": "dft", "energy_above_hull_meV_per_atom": 74, "magnetic_order": "antiferromagnetic"}, "notes_on_the_results": {"notes": ["Electrons: 11.8 mₑ in the ab plane and 110 along c, with a harmonic mean of 16.7. Their density-of-states mass, with all bands and valleys, is 15.1 mₑ. At the edge's own wavevector, the next band of its spin lies 0.01 eV higher. Among the states within 0.1 eV of the edge, that vertical distance falls to zero.", "The magnetic cell is twice as large as the crystal's primitive cell. That folds the bands, so the next band can be the same one, brought from another wavevector.", "The interpolation failed our checks on a uniform k-mesh of 54 points, so these masses are from one of 120, with any finer points near the band edges."], "on_the_method": {"known_error": "We have no test on magnets or on bands as narrow as its electrons' and holes', whose masses depend strongly on the functional, and whose real carriers often hop as small polarons."}}, "run_times": {"this_property": ["r²SCAN+rVV10 single point with band energies, 15 runs (36 atoms, 54 k-points, spin-polarised): from 75 s (bands at 2 k-points) to 7.6 min (bands at 160 k-points) on 16 vCPUs (Intel Xeon), summing to 65 min.", "BoltzTraP2, band interpolation and Boltzmann transport, 2 runs (36 atoms, 24 bands): 3 s (80 irreducible k-points) and 5 s (509 irreducible k-points) on 4 vCPUs (Intel Xeon).", "Together these used 17 vCPU-hours."]}}